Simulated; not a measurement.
{"formula": "IrZnGe", "space_group": "P4/nmm", "property": "Bader charges", "method": {"name": "r²SCAN, with Bader's analysis of the density", "program": "our DFT code", "known_error": "In our tests on over 100 crystals, our DFT code's and VASP's mean charges of an element differed by 0.01 e in the median, and by about 0.3 e at most, in perchlorates, where our DFT code's match a calculation with all the electrons."}, "notes": ["A Bader charge is not an oxidation state: in a salt it's usually smaller, and in an alloy it also counts how the atoms share the space.", "Our own script averages the atoms' charges, and gives any maximum of the density on a bond between two like atoms of a non-metal or metalloid to those atoms.", "Electrons between the atoms, as in an electride, count as an atom's unless the density has a maximum there.", "The values leave out spin–orbit coupling."], "structure": {"origin_choice": 2, "cell": {"a": 4.101, "c": 5.671}, "sites": [["Ir", "2a", 0.75, 0.25, 0], ["Zn", "2c", 0.25, 0.25, 0.3013], ["Ge", "2c", 0.25, 0.25, 0.7338]], "relaxed_in": "r²SCAN", "starting_structure": "a calculated one from the Alexandria database"}, "values": {"mean_charges_e": {"Ir": -0.81, "Zn": 0.52, "Ge": 0.29}, "mean_basin_volumes_Å3": {"Ir": 18.4, "Zn": 13.0, "Ge": 16.2}}, "ground_state": {"method": "r²SCAN", "program": "our DFT code", "energy_above_hull_meV_per_atom": 57, "magnetic_order": "none"}, "run_times": {"this_property": ["Our DFT code, r²SCAN single point with Bader charges (6 atoms, 864 k-points): 18 s on 4 vCPUs (AMD EPYC)."]}}